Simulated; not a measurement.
{"material": "amorphous SiO₂/largely crystalline HfO₂ with an oxide layer of 75% Ti and 25% Y", "family": "dipole layers between amorphous silica and largely crystalline hafnia", "design": {"dopant": "Ti", "codopant": "Y", "share": 25}, "added_cations_1e14_per_cm2": {"Ti": 5.44, "Y": 1.81}, "method": "Learned potentials made this structure. NEP89 quenched the two films, and PET-MAD relaxed them, and then, with every mass set to 25 u, melted the middle of the stack at 5000 K, held it at 3200 K for 4.5 ps, cooled it to 1400 K in 9 ps and then to 100 K, and relaxed it. r²SCAN at 500 eV (PAW, Γ point, dipole correction) then relaxed it for up to 12 steps, towards 0.12 eV/Å. Atoms tagged 0 stayed where the potentials put them, and those tagged 2 moved as one body. The undoped stacks' and crystalline oxides' values were calculated beforehand in the DFT code, with the same PAW files. A threshold shift is the vacuum step of a blank, which is the same stack with a layer of HfO₂, less this stack's.", "check_against_measurements": "This method missed its check: for six elements, differences between mean shifts were 0.32 V off, where 0.25 was allowed and predicting no change gives 0.44. That supports a large change's direction, and not its size. The other quantities are unchecked. Measured with Ti alone, in other stacks: about +0.25 V for 1 nm of its oxide (Maeng et al., Applied Physics Letters 96, 082905, 2010). Measured with Y alone, in other stacks: −0.14 V for 0.1 nm of its oxide, and −0.22 V for 0.7 nm (Zheng et al., IEEE Transactions on Electron Devices, 2022).", "limits": "There is no silicon channel, gate metal or fixed charge, and the layer was put at the interface by hand. The potentials have no explicit long-range electrostatics. PET-MAD's energies favour large dipoles more than r²SCAN's do, so it probably exaggerates differences between layers. The slab's free faces can set its gap. The melt's height is fixed by an assumed volume for each oxide, which the added thickness mostly repeats.", "note": "This is one small glass. Its step scatters from glass to glass by 0.6 to 1.2 V, depending on the layer, so only the mean of many is a prediction. A state's shares are as the DFT code divides it among the atoms, and another division would give other shares.", "zero_of_the_shifts": "The blank only adds HfO₂ to HfO₂, which should shift nothing, yet its vacuum step lies 0.26 ± 0.05 V from that of the stack with no layer, for an unknown cause. So the zero of these shifts is unsure by about that much, and those from the blank were mostly more negative than the measured ones. This layer's mean shift is negative from the blank and positive from the stack with no layer, so the calculation doesn't show which way it moves a threshold.", "threshold_shift_of_all_cells_V": {"mean": -0.105, "standard_error": 0.063, "cells": 127, "mean_from_the_stack_with_no_layer": 0.158}, "r2SCAN": {"vacuum_step_hafnia_less_silica_eV": -2.018, "slab_gap_eV": 3.068, "highest_filled_state_shares": {"Si": 0.03, "O": 0.95, "Hf": 0.0, "Y": 0.01, "Ti": 0.01}, "lowest_empty_state_shares": {"Si": 0.01, "O": 0.19, "Hf": 0.02, "Y": 0.0, "Ti": 0.78}, "threshold_shift_V": 0.418, "largest_force_left_eV_per_angstrom": 0.091, "dopants": {"Ti": {"effective_coordination_number": 4.22, "oxygen_bond_angstrom": 1.868, "share_of_its_oxygens_on_Si": 0.32, "share_of_its_oxygens_on_Hf": 0.64}, "Y": {"effective_coordination_number": 5.18, "oxygen_bond_angstrom": 2.232, "share_of_its_oxygens_on_Si": 0.36, "share_of_its_oxygens_on_Hf": 0.55}}, "Si_O_Si_bridges": 41, "oxygens_on_one_Si": 14, "O_O_bonds": 0}, "structure_from_the_learned_potentials": {"cell_angstrom": [10.5, 10.5, 29.0], "elements": "Si Si Si Si O Si O O O O O O O O Si O Si O O O O Si Si O Si O Si Si O Si O Si O O Si O O Si Si O Si O O O Si O Si O O O O O O O O Si O O O Si O O O O O O Si O O O Si O O O O Hf Hf Hf O O Hf O Hf O Hf O O Hf O O Hf Hf O O Hf Hf O O Hf Hf O O O O Hf O O Hf O Hf O O Hf O O O O O O O Hf O O O O Hf Hf O O O O O Hf Hf O O O O O O O O Hf Hf Y O O O Ti O O Ti Y O Ti O O O O O Ti Ti O Ti O O O", "tags": "10110101010010101001100110010000001010010001110011011111001011010101111012222222211112211112212111111122111221212121221211121121221112221212222211111111111111111111111", "positions_angstrom": [[5.587, 9.134, 13.067], [0.029, 0.477, 6.316], [6.457, 1.267, 19.094], [1.399, 0.902, 9.95], [0.359, 4.674, 5.677], [5.825, 1.226, 10.828], [9.82, 3.483, 7.699], [7.321, 1.04, 11.405], [0.684, 6.24, 7.887], [6.96, 9.164, 12.168], [0.181, 1.954, 5.665], [3.672, 9.9, 7.968], [0.051, 7.091, 10.47], [10.15, 7.222, 5.688], [4.909, 3.779, 9.591], [7.643, 7.976, 5.766], [10.394, 5.937, 9.297], [6.54, 6.491, 7.564], [8.519, 3.264, 5.396], [3.097, 8.735, 10.081], [4.028, 5.596, 12.932], [5.299, 6.483, 8.576], [2.772, 0.63, 7.367], [4.749, 1.29, 12.032], [8.141, 10.152, 11.542], [7.267, 3.893, 7.618], [9.726, 9.904, 8.837], [4.178, 4.029, 12.516], [4.418, 3.445, 8.068], [9.18, 8.419, 6.193], [9.658, 9.838, 5.517], [4.358, 3.107, 6.497], [4.987, 6.878, 5.485], [2.139, 1.494, 8.595], [10.12, 3.401, 10.788], [1.559, 10.446, 6.525], [4.137, 9.121, 12.317], [0.732, 6.16, 6.257], [6.57, 6.749, 5.976], [5.325, 7.986, 9.163], [3.713, 6.039, 6.148], [9.44, 8.628, 7.812], [3.912, 6.239, 7.752], [5.904, 2.558, 9.93], [4.397, 9.29, 9.271], [5.457, 3.461, 13.324], [8.556, 4.02, 8.573], [9.779, 0.637, 7.761], [1.44, 8.648, 12.216], [1.24, 6.016, 12.703], [2.232, 6.563, 5.755], [0.401, 1.994, 10.517], [5.545, 5.281, 9.614], [8.598, 9.804, 10.0], [8.669, 3.267, 10.002], [0.481, 7.237, 12.061], [7.074, 5.351, 5.325], [8.817, 5.601, 8.896], [8.391, 3.549, 15.255], [9.993, 3.36, 6.088], [0.461, 4.579, 10.0], [2.252, 0.392, 11.287], [3.708, 4.437, 5.8], [0.667, 10.0, 9.548], [3.584, 1.677, 6.408], [2.97, 3.075, 13.186], [7.146, 3.866, 5.994], [3.933, 3.846, 10.9], [9.698, 7.61, 13.042], [5.3, 10.469, 9.917], [2.759, 9.328, 11.521], [5.812, 2.971, 5.764], [0.452, 3.721, 15.863], [0.657, 6.65, 23.622], [7.66, 6.649, 23.614], [4.16, 0.031, 22.144], [5.909, 2.695, 23.245], [7.659, 0.032, 22.146], [5.909, 4.166, 21.852], [9.411, 6.694, 21.659], [9.408, 2.695, 23.251], [2.849, 5.421, 15.44], [7.021, 6.978, 16.722], [8.006, 5.089, 19.998], [2.548, 9.786, 15.934], [5.91, 6.693, 21.659], [9.41, 4.166, 21.86], [2.382, 7.816, 19.357], [6.392, 8.804, 17.52], [5.954, 6.608, 18.574], [6.461, 10.226, 15.984], [7.66, 5.28, 22.141], [7.655, 3.843, 23.672], [4.598, 2.126, 15.407], [0.66, 5.282, 22.147], [6.131, 4.644, 18.939], [0.674, 2.618, 19.538], [8.329, 6.298, 15.121], [9.275, 3.36, 19.869], [2.298, 4.343, 19.493], [4.098, 8.684, 19.844], [2.273, 6.04, 18.297], [2.406, 1.446, 21.662], [2.408, 9.419, 21.861], [9.442, 6.95, 19.582], [4.82, 1.346, 19.244], [5.47, 10.381, 14.125], [0.657, 0.033, 22.147], [5.911, 1.443, 21.661], [6.102, 8.508, 19.517], [2.405, 6.697, 21.663], [9.678, 3.905, 18.042], [4.159, 5.281, 22.143], [7.322, 4.913, 17.196], [4.161, 6.648, 23.617], [4.183, 4.84, 19.995], [9.408, 9.417, 21.855], [4.16, 3.84, 23.67], [2.653, 3.24, 17.931], [5.91, 9.415, 21.855], [4.111, 1.782, 17.399], [7.906, 7.988, 20.05], [5.504, 5.945, 15.656], [0.659, 1.4, 23.622], [5.221, 3.534, 17.57], [9.337, 5.0, 16.392], [2.409, 2.694, 23.247], [7.336, 2.639, 19.458], [7.658, 9.091, 23.672], [0.656, 9.092, 23.673], [8.94, 6.784, 17.645], [0.448, 5.202, 20.08], [0.745, 2.443, 17.458], [2.408, 7.945, 23.248], [4.16, 9.09, 23.671], [0.659, 3.843, 23.675], [9.725, 1.323, 16.854], [7.659, 1.4, 23.621], [0.515, 8.176, 19.783], [4.158, 1.398, 23.616], [2.409, 4.167, 21.858], [9.408, 1.446, 21.665], [5.91, 7.943, 23.245], [9.408, 7.944, 23.245], [1.118, 4.149, 13.729], [0.414, 9.374, 14.886], [9.491, 10.259, 12.446], [10.064, 3.676, 12.343], [4.103, 1.503, 13.726], [0.29, 6.571, 15.739], [7.934, 8.712, 15.527], [4.258, 6.56, 14.463], [6.164, 3.772, 15.49], [7.085, 10.462, 19.819], [0.568, 10.45, 13.44], [3.038, 7.874, 15.185], [0.152, 1.557, 14.091], [6.507, 1.141, 17.433], [5.57, 7.802, 13.96], [4.362, 10.29, 16.545], [2.034, 6.673, 16.369], [9.168, 1.873, 15.233], [7.716, 0.941, 14.964], [9.413, 7.788, 14.816], [2.114, 0.965, 17.019], [2.61, 0.328, 14.078], [2.127, 8.445, 17.461]]}, "structure_after_r2SCAN": {"cell_angstrom": [10.5, 10.5, 29.0], "elements": "Si Si Si Si O Si O O O O O O O O Si O Si O O O O Si Si O Si O Si Si O Si O Si O O Si O O Si Si O Si O O O Si O Si O O O O O O O O Si O O O Si O O O O O O Si O O O Si O O O O Hf Hf Hf O O Hf O Hf O Hf O O Hf O O Hf Hf O O Hf Hf O O Hf Hf O O O O Hf O O Hf O Hf O O Hf O O O O O O O Hf O O O O Hf Hf O O O O O Hf Hf O O O O O O O O Hf Hf Y O O O Ti O O Ti Y O Ti O O O O O Ti Ti O Ti O O O", "tags": "10110101010010101001100110010000001010010001110011011111001011010101111012222222211112211112212111111122111221212121221211121121221112221212222211111111111111111111111", "positions_angstrom": [[5.519, 9.105, 13.035], [0.029, 0.477, 6.316], [6.283, 1.292, 18.876], [1.392, 0.92, 9.94], [0.359, 4.674, 5.677], [5.793, 1.235, 10.777], [9.82, 3.483, 7.699], [7.258, 1.01, 11.407], [0.684, 6.24, 7.887], [6.876, 9.1, 12.115], [0.181, 1.954, 5.665], [3.672, 9.9, 7.968], [0.037, 7.128, 10.401], [10.15, 7.222, 5.688], [4.927, 3.789, 9.561], [7.643, 7.976, 5.766], [10.389, 5.936, 9.279], [6.54, 6.491, 7.564], [8.519, 3.264, 5.396], [3.074, 8.697, 10.039], [3.947, 5.634, 12.783], [5.299, 6.483, 8.576], [2.772, 0.63, 7.367], [4.655, 1.334, 11.909], [8.052, 10.108, 11.495], [7.267, 3.893, 7.618], [9.726, 9.904, 8.837], [4.148, 4.053, 12.403], [4.418, 3.445, 8.068], [9.18, 8.419, 6.193], [9.658, 9.838, 5.517], [4.358, 3.107, 6.497], [4.987, 6.878, 5.485], [2.139, 1.494, 8.595], [10.104, 3.409, 10.784], [1.559, 10.446, 6.525], [4.073, 8.994, 12.292], [0.732, 6.16, 6.257], [6.57, 6.749, 5.976], [5.328, 7.982, 9.168], [3.713, 6.039, 6.148], [9.44, 8.628, 7.812], [3.912, 6.239, 7.752], [5.924, 2.57, 9.897], [4.388, 9.272, 9.258], [5.456, 3.544, 13.169], [8.556, 4.02, 8.573], [9.779, 0.637, 7.761], [1.369, 8.692, 12.146], [1.216, 6.085, 12.639], [2.232, 6.563, 5.755], [0.41, 2.006, 10.545], [5.566, 5.285, 9.614], [8.561, 9.802, 9.968], [8.665, 3.254, 9.994], [0.428, 7.274, 11.986], [7.074, 5.351, 5.325], [8.817, 5.601, 8.896], [8.285, 3.6, 15.021], [9.993, 3.36, 6.088], [0.448, 4.587, 10.004], [2.293, 0.384, 11.222], [3.708, 4.437, 5.8], [0.648, 10.014, 9.57], [3.584, 1.677, 6.408], [2.938, 3.107, 13.081], [7.146, 3.866, 5.994], [3.882, 3.845, 10.802], [9.619, 7.633, 12.913], [5.291, 10.451, 9.899], [2.724, 9.307, 11.464], [5.812, 2.971, 5.764], [0.332, 3.775, 15.696], [0.436, 6.651, 23.355], [7.439, 6.65, 23.348], [3.939, 0.032, 21.877], [5.688, 2.696, 22.978], [7.438, 0.034, 21.879], [5.688, 4.167, 21.585], [9.191, 6.695, 21.392], [9.188, 2.696, 22.984], [2.699, 5.434, 15.26], [6.819, 7.021, 16.418], [7.804, 5.124, 19.74], [2.4, 9.783, 15.81], [5.69, 6.694, 21.392], [9.189, 4.167, 21.594], [2.166, 7.834, 19.207], [6.241, 8.836, 17.284], [5.731, 6.651, 18.29], [6.331, 10.276, 15.801], [7.439, 5.281, 21.875], [7.434, 3.844, 23.405], [4.448, 2.126, 15.224], [0.439, 5.283, 21.88], [5.947, 4.702, 18.676], [0.465, 2.618, 19.303], [8.173, 6.358, 14.902], [9.078, 3.378, 19.615], [2.095, 4.353, 19.253], [3.891, 8.716, 19.642], [2.071, 6.072, 18.109], [2.185, 1.447, 21.395], [2.187, 9.42, 21.594], [9.214, 6.992, 19.329], [4.644, 1.327, 19.013], [5.354, 10.444, 13.955], [0.436, 0.034, 21.881], [5.69, 1.444, 21.395], [5.894, 8.52, 19.26], [2.185, 6.698, 21.397], [9.455, 3.89, 17.791], [3.938, 5.282, 21.876], [7.149, 4.949, 16.96], [3.94, 6.648, 23.351], [3.97, 4.865, 19.749], [9.188, 9.418, 21.589], [3.939, 3.841, 23.403], [2.462, 3.27, 17.699], [5.689, 9.416, 21.588], [3.917, 1.809, 17.196], [7.677, 8.0, 19.834], [5.32, 5.845, 15.463], [0.438, 1.401, 23.356], [5.042, 3.54, 17.372], [9.168, 5.029, 16.172], [2.188, 2.696, 22.981], [7.141, 2.667, 19.249], [7.437, 9.092, 23.405], [0.435, 9.094, 23.406], [8.722, 6.832, 17.401], [0.213, 5.21, 19.818], [0.552, 2.444, 17.234], [2.187, 7.946, 22.982], [3.939, 9.091, 23.405], [0.439, 3.844, 23.408], [9.543, 1.349, 16.585], [7.439, 1.401, 23.354], [0.294, 8.217, 19.575], [3.938, 1.399, 23.35], [2.188, 4.168, 21.592], [9.188, 1.447, 21.398], [5.689, 7.944, 22.978], [9.187, 7.945, 22.978], [1.118, 4.219, 13.648], [0.33, 9.37, 14.802], [9.378, 10.223, 12.421], [10.015, 3.704, 12.334], [3.95, 1.459, 13.574], [0.146, 6.588, 15.586], [7.869, 8.812, 15.356], [4.116, 6.559, 14.336], [6.075, 3.696, 15.303], [6.916, 10.484, 19.589], [0.479, 10.426, 13.342], [2.902, 7.873, 15.064], [0.11, 1.549, 13.955], [6.375, 1.192, 17.221], [5.524, 7.9, 14.12], [4.214, 10.314, 16.37], [1.878, 6.69, 16.211], [9.033, 1.913, 14.954], [7.54, 1.029, 14.738], [9.292, 7.841, 14.681], [1.935, 0.969, 16.841], [2.498, 0.282, 13.927], [1.949, 8.457, 17.31]]}, "run_times": ["melt and quench of 2 cells with the learned potential PET-MAD, 64 runs (167 atoms): 3,027 to 7,310 s each on 4 vCPUs (AMD EPYC, Intel Xeon).", "r²SCAN relaxation, 128 runs (167 atoms): 113 to 884 s each on 16 vCPUs (AMD EPYC, Intel Xeon).", "HSE06 single point, 4 runs (167 atoms): 478 to 940 s each on 16 vCPUs (AMD EPYC, Intel Xeon)."]}